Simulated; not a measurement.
{"formula": "SrRuRhGe2", "space_group": "I-4m2", "property": "electric field gradients and quadrupole couplings", "method": {"name": "r²SCAN", "program": "dft", "known_error": "In our tests on 74 crystals, 83 quadrupole couplings of various elements lay typically 10% from the measured ones, and within 25% four times in five, though small ones can be far off."}, "notes": ["The gradients are for atoms at rest. Vzz is the tensor's principal value of largest size. A coupling is the size of eQVzz/h, for the isotope's tabulated quadrupole moment Q (Stone, IAEA, INDC(NDS)-0833, 2021)."], "caution": "Some of these results are doubtful; see the notes after them.", "structure": {"cell": {"a": 4.256, "c": 10.57}, "sites": [["Sr", "2a", 0, 0, 0], ["Ru", "2c", 0, 0.5, 0.25], ["Rh", "2d", 0, 0.5, 0.75], ["Ge", "4e", 0, 0, 0.3621]], "relaxed_in": "r²SCAN", "starting_structure": "a calculated one from the Open Quantum Materials Database"}, "values": {"sites": {"Sr": {"Vzz_1e21_V_per_m2": -7.06, "asymmetry": 0.0, "isotope": "87Sr", "quadrupole_coupling_size_MHz": 52.0, "highest_NQR_line_MHz": 8.67}, "Ru": {"Vzz_1e21_V_per_m2": 1.76, "asymmetry": 0.0, "isotope": "101Ru", "quadrupole_coupling_size_MHz": 19.5, "highest_NQR_line_MHz": 5.86}, "Rh": {"Vzz_1e21_V_per_m2": 3.27, "asymmetry": 0.0}, "Ge": {"Vzz_1e21_V_per_m2": 8.11, "asymmetry": 0.52, "Vzz_axis": "along c", "isotope": "73Ge", "quadrupole_coupling_size_MHz": 38.4, "highest_NQR_line_MHz": 6.27}}}, "ground_state": {"method": "r²SCAN", "program": "dft", "energy_above_hull_meV_per_atom": 0, "magnetic_order": "none"}, "notes_on_the_results": {"notes": ["By Löwdin's projections, Ge's p orbital along the axis of Vzz holds 0.88 electrons, and the two across it 0.97 each on average. These counts move charge from anions to cations, so they compare only between sites with like neighbours, and to about 0.03 electron. In our tests an imbalance of under 0.2 electron followed the gradient poorly.", "At Sr, Ru and Rh, a coarser mesh of k-points may change the gradient by up to a quarter, or by 0.04 × 10²¹ V/m² where it is small."]}, "run_times": {"this_property": ["r²SCAN single point with electric field gradients, 2 runs (5 atoms): 24 s (1,944 k-points) and 50 s (4,000 k-points) on 4 vCPUs (AMD EPYC).", "r²SCAN single point (5 atoms, 864 k-points): 19 s on 4 vCPUs (AMD EPYC).", "Together these used 6.2 vCPU-minutes."]}}